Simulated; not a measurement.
{"formula": "CdBeS2", "space_group": "I-42d", "property": "Seebeck coefficient against doping and temperature", "of": {"carriers": "holes"}, "method": {"name": "Boltzmann equation at a constant relaxation time, on r²SCAN's bands with spin–orbit coupling", "program": "The DFT code and BoltzTraP2 26.3.1", "known_error": "In our only tests with gaps over 1 eV in r²SCAN, on three oxides and TiCoSb, whose gaps reach 2.2 eV, it fell short of all 14 measured coefficients, typically by a third."}, "notes": ["BoltzTraP2 interpolated the bands from 161 k-points that symmetry leaves distinct, and misses further points near the edges by about 1 meV.", "Each mass is that of one parabolic band with as many holes and the same conductivity or Seebeck coefficient.", "The values without an axis are for grains of all orientations side by side.", "While one sign of carrier conducts, the coefficient depends on how the relaxation time changes with energy, and not on its length. The second set of values has scattering in proportion to the density of states, which in doped crystals missed measurements by more, nearly always falling short, and sometimes had the wrong sign.", "Doping only moves the Fermi level in the static crystal's bands, which is crude at 10²¹ per cm³. Phonon drag and polarons are left out, and whether the crystal can be so doped or so heated isn't calculated.", "The remaining notes are on the crystal's structure and ground state.", "The gap in r²SCAN is typically 20 to 30% too narrow, by our tests."], "values": {"net_doping_per_cm3": [1e+18, 1e+19, 1e+20, 1e+21], "seebeck_coefficient_microvolt_per_K": {"300 K": [527, 336, 182, 81], "600 K": [682, 485, 296, 141], "900 K": [753, 555, 360, 180]}, "seebeck_coefficient_with_scattering_by_density_of_states_microvolt_per_K": {"300 K": [400, 211, 77, 27], "600 K": [546, 350, 172, 58], "900 K": [633, 436, 245, 93]}, "seebeck_coefficient_by_axis_microvolt_per_K": {"a": {"300 K": [537, 345, 184, 81], "600 K": [684, 487, 298, 142], "900 K": [755, 557, 362, 182]}, "c": {"300 K": [509, 321, 178, 82], "600 K": [677, 480, 294, 138], "900 K": [749, 551, 356, 176]}}, "conductivity_over_relaxation_time_1e18_per_ohm_m_s": {"300 K": [0.032, 0.32, 2.9, 25], "600 K": [0.027, 0.27, 2.6, 23], "900 K": [0.022, 0.22, 2.2, 20]}, "conductivity_over_relaxation_time_by_axis_1e18_per_ohm_m_s": {"a": {"300 K": [0.03, 0.3, 2.9, 24], "600 K": [0.026, 0.26, 2.6, 22], "900 K": [0.022, 0.22, 2.2, 20]}, "c": {"300 K": [0.036, 0.35, 3.0, 26], "600 K": [0.028, 0.28, 2.7, 23], "900 K": [0.023, 0.23, 2.2, 20]}}, "fermi_level_below_the_valence_band_top_eV": {"300 K": [-0.08, -0.02, 0.06, 0.19], "600 K": [-0.25, -0.13, 0.0, 0.16], "900 K": [-0.45, -0.27, -0.09, 0.12]}, "conductivity_mass_in_electron_masses": {"300 K": [0.87, 0.89, 0.96, 1.1], "600 K": [1.1, 1.1, 1.1, 1.2], "900 K": [1.3, 1.3, 1.3, 1.4]}, "seebeck_mass_in_electron_masses": {"300 K": [1.3, 1.4, 1.8, 2.8], "600 K": [2.2, 2.2, 2.3, 2.8], "900 K": [2.5, 2.5, 2.5, 2.7]}, "highest_power_factor_over_relaxation_time_1e10_W_per_m_K2_s": {"300 K": 16, "600 K": 45, "900 K": 64}, "doping_at_that_power_factor_per_cm3": {"300 K": 1e+21, "600 K": 1e+21, "900 K": 1e+21}, "seebeck_coefficient_at_that_power_factor_microvolt_per_K": {"300 K": 81, "600 K": 141, "900 K": 180}, "with_a_coefficient_of_at_least_100_microvolt_per_K": {"highest_power_factor_over_relaxation_time_1e10_W_per_m_K2_s": {"300 K": 15}, "doping_at_that_power_factor_per_cm3": {"300 K": 6e+20}, "seebeck_coefficient_at_that_power_factor_microvolt_per_K": {"300 K": 100}}, "gap_of_these_bands_eV": 2.96}, "structure": {"cell": {"a": 5.47, "c": 10.183}, "sites": [["Cd", "4a", 0, 0, 0], ["Be", "4b", 0, 0, 0.5], ["S", "8d", 0.3137, 0.25, 0.125]], "relaxed_in": "r²SCAN", "starting_structure": "a calculated one from the Alexandria database"}, "ground_state": {"method": "r²SCAN", "program": "dft", "energy_above_hull_meV_per_atom": 36, "magnetic_order": "none"}, "notes_on_the_results": {"notes": ["The bands have a gap of 2.96 eV, against a gap of 2.97 eV without spin–orbit coupling.", "Within 0.3 eV of their top, the valence bands have maxima at Γ (one valley), at Γ (one valley, 0.10 eV lower) and at Γ (one valley, 0.17 eV lower).", "The highest power factor is sought among the dopings of 10¹⁷ to 10²¹ per cm³ that give the coefficient the carriers' own sign, and leave the Fermi level within 0.5 eV of the gap. At 300, 600 and 900 K it is still rising at one of those limits. At 300 K its coefficient is under 100 μV/K in size, so the carriers' own conduction of heat would leave a poor thermoelectric."]}, "run_times": {"this_property": ["r²SCAN+SOC single point with band energies, 3 runs (8 atoms, 75 k-points): from 8 s (bands at 30 k-points) to 17 s (bands at 77 k-points) on 16 vCPUs (AMD EPYC), summing to 41 s.", "BoltzTraP2, band interpolation and Boltzmann transport (8 atoms, 14 bands, 161 irreducible k-points): 7 s on 4 vCPUs (AMD EPYC).", "BoltzTraP2, band interpolation and search for valleys (8 atoms, 14 bands, 161 irreducible k-points): 3 s on 4 vCPUs (AMD EPYC).", "Together these used 12 vCPU-minutes."]}}